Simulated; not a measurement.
{"formula": "Cu2SiSe3", "space_group": "Cmc2_1", "property": "Raman spectrum", "method": {"name": "harmonic modes at Γ, from force constants, Born charges and Raman tensors by perturbation theory in r²SCAN, with Placzek's formula for a powder's areas at 532 nm and 300 K, off resonance", "program": "The DFT code, with our own scripts for the modes, their symmetries and their areas", "known_error": "In our tests on 40 insulators, half of 110 measured Raman lines were met within 1.4%, and nine in ten within 7%; the line of largest area was the one that is measured strongest in 8 of 10 crystals (whose spectra we took from memory), and no efficiency was set against a measured one."}, "notes": ["Strongest means of largest area. Widths aren't calculated, and a narrow line may stand taller.", "Only a few kinds of bond are examined in naming a mode's motion, so it may also stretch others.", "Copper's filled 3d levels lie too high in r²SCAN, which often makes the gap far too narrow, so the electrons' response may be several times too large.", "Stability away from Γ wasn't calculated.", "The remaining notes are on the crystal's structure and ground state.", "r²SCAN puts Cu's and Ag's filled d levels too high, so such a compound's gap is typically 0.6 to 1.1 eV too narrow, and can close."], "caution": "Some of these results are doubtful; see the notes after them.", "structure": {"cell": {"a": 11.557, "b": 6.717, "c": 6.399}, "sites": [["Cu", "8b", 0.1627, 0.1639, 0], ["Si", "4a", 0, 0.3303, 0.4717], ["Se", "4a", 0, 0.3391, 0.8485], ["Se", "8b", 0.1639, 0.1739, 0.3731]], "relaxed_in": "r²SCAN", "starting_structure": "a calculated one from the Open Quantum Materials Database"}, "values": {"lines_allowed_by_symmetry": 33, "strongest_line_cm-1": 191, "strongest_line_percent_of_area": 22, "strongest_line_efficiency_1e-9_per_cm_per_sr": 6900, "total_efficiency_1e-9_per_cm_per_sr": 32000, "lines": [{"frequency_cm-1": 51, "symmetry": "A2", "area_percent_of_strongest": "<1", "kinetic_energy_and_motion": "Cu 52%, Se 45%"}, {"frequency_cm-1": 54, "symmetry": "A1", "area_percent_of_strongest": 4, "kinetic_energy_and_motion": "Cu 49%, Se 47%"}, {"frequency_cm-1": 69, "symmetry": "A2", "area_percent_of_strongest": 4, "kinetic_energy_and_motion": "Cu 64%, Se 36%"}, {"frequency_cm-1": 71, "symmetry": "B1", "area_percent_of_strongest": 9, "kinetic_energy_and_motion": "Cu 64%, Se 36%"}, {"frequency_cm-1": 83, "symmetry": "B2", "area_percent_of_strongest": 2, "kinetic_energy_and_motion": "Cu 65%, Se 32%"}, {"frequency_cm-1": 87, "symmetry": "A1", "area_percent_of_strongest": 27, "kinetic_energy_and_motion": "Cu 67%, Se 28%"}, {"frequency_cm-1": 94, "symmetry": "B1", "area_percent_of_strongest": "<1", "kinetic_energy_and_motion": "Cu 62%, Se 32%"}, {"frequency_cm-1": 96, "symmetry": "A2", "area_percent_of_strongest": 9, "kinetic_energy_and_motion": "Cu 48%, Se 43%"}, {"frequency_cm-1": 101, "symmetry": "B2", "area_percent_of_strongest": 11, "kinetic_energy_and_motion": "Cu 50%, Se 42%"}, {"frequency_cm-1": 122, "symmetry": "A1", "area_percent_of_strongest": 18, "kinetic_energy_and_motion": "Se 55%, Cu 28%, Si 17%"}, {"frequency_cm-1": 138, "symmetry": "B1", "area_percent_of_strongest": 4, "kinetic_energy_and_motion": "Cu 56%, Se 41%; stretches Cu–Se"}, {"frequency_cm-1": 144, "symmetry": "A2", "area_percent_of_strongest": "<1", "kinetic_energy_and_motion": "Se 56%, Cu 38%; stretches Cu–Se"}, {"frequency_cm-1": 144, "symmetry": "B2", "area_percent_of_strongest": 7, "kinetic_energy_and_motion": "Cu 77%, Se 20%; stretches Cu–Se"}, {"frequency_cm-1": 153, "symmetry": "A1", "area_percent_of_strongest": 3, "kinetic_energy_and_motion": "Cu 56%, Se 38%; stretches Cu–Se"}, {"frequency_cm-1": 162, "symmetry": "A2", "area_percent_of_strongest": 3, "kinetic_energy_and_motion": "Se 72%, Cu 28%; stretches Cu–Se"}, {"frequency_cm-1": 166, "symmetry": "B1", "area_percent_of_strongest": "<1", "kinetic_energy_and_motion": "Se 78%, Cu 22%; stretches Cu–Se"}, {"frequency_cm-1": 172, "symmetry": "B2", "area_percent_of_strongest": 15, "kinetic_energy_and_motion": "Se 70%, Cu 25%; stretches Cu–Se"}, {"frequency_cm-1": 185, "symmetry": "A2", "area_percent_of_strongest": 22, "kinetic_energy_and_motion": "Se 67%, Cu 32%; stretches Cu–Se"}, {"frequency_cm-1": 191, "symmetry": "B2", "area_percent_of_strongest": 20, "kinetic_energy_and_motion": "Se 78%, Cu 21%; stretches Cu–Se"}, {"frequency_cm-1": 191, "symmetry": "B1", "area_percent_of_strongest": 36, "kinetic_energy_and_motion": "Se 70%, Cu 27%; stretches Cu–Se"}, {"frequency_cm-1": 191, "symmetry": "A1", "area_percent_of_strongest": 100, "kinetic_energy_and_motion": "Se 79%, Cu 20%; stretches Cu–Se"}, {"frequency_cm-1": 200, "symmetry": "B2", "area_percent_of_strongest": 3, "kinetic_energy_and_motion": "Se 79%, Cu 20%; stretches Cu–Se"}, {"frequency_cm-1": 202, "symmetry": "A1", "area_percent_of_strongest": 36, "kinetic_energy_and_motion": "Se 72%, Cu 27%; stretches Cu–Se"}, {"frequency_cm-1": 204, "symmetry": "A2", "area_percent_of_strongest": 1, "kinetic_energy_and_motion": "Se 63%, Cu 37%; stretches Cu–Se"}, {"frequency_cm-1": 204, "symmetry": "B1", "area_percent_of_strongest": 1, "kinetic_energy_and_motion": "Se 63%, Cu 37%; stretches Cu–Se"}, {"frequency_cm-1": 205, "symmetry": "A1", "area_percent_of_strongest": 63, "kinetic_energy_and_motion": "Se 77%, Cu 20%; stretches Cu–Se"}, {"frequency_cm-1": 212, "symmetry": "B2", "area_percent_of_strongest": 2, "kinetic_energy_and_motion": "Se 87%"}, {"frequency_cm-1": 302, "symmetry": "A1", "area_percent_of_strongest": 8, "kinetic_energy_and_motion": "Si 75%, Se 25%; stretches Si–Se"}, {"frequency_cm-1": 344, "symmetry": "B2", "area_percent_of_strongest": "<1", "kinetic_energy_and_motion": "Si 86%; stretches Si–Se"}, {"frequency_cm-1": 380, "symmetry": "B2", "area_percent_of_strongest": 14, "kinetic_energy_and_motion": "Si 82%, Se 17%; stretches Si–Se"}, {"frequency_cm-1": 387, "symmetry": "A1", "area_percent_of_strongest": 33, "kinetic_energy_and_motion": "Si 81%, Se 19%; stretches Si–Se"}, {"frequency_cm-1": 426, "symmetry": "B1", "area_percent_of_strongest": 2, "kinetic_energy_and_motion": "Si 81%, Se 19%; stretches Si–Se"}, {"frequency_cm-1": 430, "symmetry": "A2", "area_percent_of_strongest": 1, "kinetic_energy_and_motion": "Si 82%, Se 17%; stretches Si–Se"}], "optical_modes_by_where_symmetry_allows_them": {"Raman": "8A2", "Raman and infrared": "9A1 + 7B1 + 9B2"}, "mean_electronic_permittivity": 9.65}, "ground_state": {"method": "r²SCAN", "program": "dft", "energy_above_hull_meV_per_atom": 24, "magnetic_order": "none"}, "notes_on_the_results": {"notes": ["A spectrum might not resolve the strongest and the lines at 191.2 and 191.4 cm⁻¹. As one line, they would have an efficiency of 10789 × 10⁻⁹ per cm and steradian, but only vibrations that symmetry makes equal count as one line here.", "In the vibration at 191 cm⁻¹, with the largest move of an atom taken as 0.1 Å, the first-order changes of length include +0.05 to +0.08 Å for Si–Se (2.26 to 2.41 Å long, and changing most at 2.36) and −0.14 to +0.03 Å for Cu–Se (2.39 to 2.42 Å long, and changing most at 2.39).", "For the three strongest lines, the sites with at least 15% of the kinetic energy are: Se2 (50%), Se1 (28%) and Cu (20%) in the A1 line at 191 cm⁻¹; Se2 (69%) and Cu (20%) in the A1 line at 205 cm⁻¹; Se2 (53%), Cu (27%) and Se1 (19%) in the A1 line at 202 cm⁻¹. An element's sites are numbered in the structure's order.", "With a least direct gap of only 0.99 eV in r²SCAN, the Raman strengths are rough, and in our test a gap of 1.2 eV gave ZnO the wrong strongest line. They grow fast as a gap narrows, so any error in the gap shows in them, and a laser of 2.33 eV that is near the real gap, or above it, gives other strengths, by resonance.", "Polar modes are given at their transverse frequencies, with only the Raman area that is scattered within about 15 cm⁻¹ of those. Their longitudinal and oblique waves scatter at other frequencies, up to 444 cm⁻¹, and are left out of the lines, the total and the shares."]}, "run_times": {"this_property": ["r²SCAN DFPT Γ-point phonons, permittivity and Born charges with their ground state (12 atoms, 96 k-points, 336-point k-mesh for the density and further k-points of its own for the field's response): 4.0 min on 16 vCPUs (AMD EPYC).", "r²SCAN DFPT Raman tensors and χ⁽²⁾ with their ground state (12 atoms, 4×4×4 k-mesh, 576-point k-mesh for the density and further k-points of its own for the field's response): 14 min on 16 vCPUs (AMD EPYC).", "Together these used 4.9 vCPU-hours."]}}